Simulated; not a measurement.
{"formula": "Y4CTeSe2", "space_group": "P2/m", "property": "band gap", "method": {"name": "HSE06, without phonons or spin–orbit coupling, but for the values that name the coupling", "program": "dft", "known_error": "In our tests HSE06 closed several narrow gaps, of up to 0.3 eV, and an optical one of 0.75 eV. A zero can also be false where the real crystal has a lower symmetry."}, "notes": ["The calculation keeps the crystal's symmetry, so it could miss a gap that needs orbitals or charges to order, or atoms to pair."], "values": {"band_gap_eV": 0.0, "band_gap_with_spin_orbit_eV": 0.0}, "structure": {"cell": {"a": 6.978, "b": 3.975, "c": 7.241, "beta": 109.28}, "sites": [["Y", "2m", 0.2302, 0, 0.7971], ["Y", "2n", 0.2158, 0.5, 0.2061], ["C", "1a", 0, 0, 0], ["Te", "1f", 0, 0.5, 0.5], ["Se", "1e", 0.5, 0.5, 0], ["Se", "1g", 0.5, 0, 0.5]], "relaxed_in": "r²SCAN", "starting_structure": "a calculated one from the Alexandria database"}, "ground_state": {"method": "r²SCAN", "program": "dft", "energy_above_hull_meV_per_atom": 90, "band_gap_eV": 0.0, "band_gap_with_spin_orbit_eV": 0.0, "magnetic_order": "none"}, "notes_on_the_results": {"notes": ["When HSE06 is made self-consistent with spin–orbit coupling, there is still no gap."]}, "run_times": {"this_property": ["HSE06 single point with band energies (8 atoms, 80 k-points, bands at 8 k-points): 32 s on 16 vCPUs (AMD EPYC).", "r²SCAN+SOC single point with band energies (8 atoms, 144 k-points, with a search for the band edges over many further k-points): 20 s on 16 vCPUs (AMD EPYC).", "HSE06+SOC single point with band energies (8 atoms, 80 k-points, bands at 2 k-points): 3.9 min on 16 vCPUs (AMD EPYC).", "Together these used 77 vCPU-minutes."]}}